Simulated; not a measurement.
{"formula": "ScOF", "space_group": "Fddd", "property": "spin–orbit splittings at the band edges", "method": {"name": "r²SCAN with spin–orbit coupling", "program": "dft", "known_error": "In our tests on 11 semiconductors with no atom heavier than tellurium, r²SCAN's split-off energies were typically 5% under the measured ones (in Carrier and Wei, arXiv:cond-mat/0403409), while its gaps are usually too narrow, and its spin splittings have had only one test against measurement (Sakano et al., arXiv:1205.3005)."}, "notes": ["The bands, and so the gap, were made self-consistent with spin–orbit coupling, with no atom moved.", "The crystal has an inversion, which with time reversal keeps every level twofold, so no band's spins are split.", "Coordinates of k are in the reciprocal axes of the conventional cell.", "The remaining notes are on the crystal's structure and ground state.", "The gap in r²SCAN is typically 20 to 30% too narrow, by our tests."], "caution": "The crystal's structure or ground state is in some doubt; see the notes after the results.", "values": {"r²SCAN_gap_without_the_coupling_eV": 5.29, "r²SCAN_gap_with_the_coupling_eV": 5.29, "valence_top_at": "near k = (0.48, 0.23, 0)", "conduction_bottom_at": "near k = (0.94, 0.02, 0)", "valence_spin_splitting_meV": 0, "valence_spin_splitting_coefficient_α_eV_Å": 0, "conduction_spin_splitting_meV": 0, "conduction_spin_splitting_coefficient_α_eV_Å": 0}, "structure": {"origin_choice": 2, "cell": {"a": 6.963, "b": 8.041, "c": 9.947}, "sites": [["Sc", "16f", 0.125, 0.4249, 0.125], ["O", "16g", 0.125, 0.125, 0.4907], ["F", "16c", 0, 0, 0]], "relaxed_in": "r²SCAN", "starting_structure": "a calculated one from the Open Quantum Materials Database"}, "ground_state": {"method": "r²SCAN", "program": "dft", "energy_above_hull_meV_per_atom": 35, "magnetic_order": "none"}, "notes_on_the_results": {"notes": ["Without the coupling, neither edge is a threefold level that lies clear of the other bands, so no split-off energy is given.", "The remaining notes are on the crystal's structure and ground state.", "The crystal lies 35 meV per atom above another structure of this formula, one from the Materials Project in space group P2_1/c."]}, "run_times": {"this_property": ["r²SCAN+SOC single point with band energies (12 atoms, 75 k-points, with a search for the band edges over many further k-points): 10 s on 16 vCPUs (AMD EPYC)."]}}